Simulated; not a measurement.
{"formula": "Sm3AgSiS7", "space_group": "P6_3", "property": "lattice thermal conductivity", "of": {"temperature_K": 300}, "method": {"name": "the phonons' Boltzmann equation with three-phonon, four-phonon and isotope scattering, and wave-like tunnelling between branches, on forces from r²SCAN", "program": "Our DFT code, phono3py 4.13 and FourPhonon 1.3, with our own scripts for the force constants", "known_error": "In our test of r²SCAN near 300 K on 44 crystals that are bonded in three dimensions, it lay typically 13% above single crystals' measured values and 50% above polycrystals', and one in ten was off by a factor of 2."}, "notes": ["The crystal is taken as perfectly ordered, and any mixing of its elements on one kind of site, as in a solid solution, would usually lower the conductivity, and greatly if their masses differ widely.", "The conductivity is a mean over directions, for the perfect lattice as it is at 0 K, whether or not that survives to this temperature.", "The force constants were fitted to the forces in 58 randomly displaced supercells, with Born charges found by perturbation theory in our DFT code with r²SCAN.", "The strongest bonds set the cubic forces' share, which says little of a loosely held atom.", "The carriers' medians are weighted by the heat that each mode carries, and that of the free path needn't be the product of the other two. These medians follow whichever modes still carry the heat, so more scattering can raise them.", "The carriers' speed along a direction is only its part that way, and the figures that name no direction are of the mean.", "Branches are counted from the lowest at each wavevector.", "The phonons' mesh has 275 wavevectors, and a listed mode's share of the heat is that of all its equivalent wavevectors together. The modes nearest Γ also stand for the longer waves that the mesh misses, so their shares, and those of the lowest frequencies, depend on the mesh.", "Tunnelling between branches is in the conductivity, and is left out of the shares of the heat and of the medians.", "The 4f levels of Sm, which scatter phonons and hold heat in a real crystal, are left out.", "Wavevectors q are in the reciprocal axes of the conventional cell.", "Our tests of these vibrations against measurement had no crystal with a partly filled 4f shell in the core.", "The remaining notes are on the crystal's structure and ground state.", "Sm is calculated as trivalent, with its 4f electrons held in the core, so their moment and levels are left out. Its PAW file is pslibrary's, regenerated with an added f projector that was set by agreement with VASP.", "Sm's empty 4f level may really lie below the conduction band, and narrow the gap.", "r²SCAN puts Cu's and Ag's filled d levels too high, so such a compound's gap is typically 0.6 to 1.1 eV too narrow, and can close."], "caution": "Some of these results are doubtful; see the notes after them.", "values": {"conductivity_W_per_m_K": 2.2, "conductivity_by_axis_W_per_m_K": {"a": 1.5, "b": 1.5, "c": 3.6}, "isotopically_pure_conductivity_W_per_m_K": 2.3, "conductivity_in_100_nm_grains_W_per_m_K": 1.6, "conductivity_by_axis_within_one_100_nm_grain_W_per_m_K": {"a": 1.1, "b": 1.1, "c": 2.7}, "frequency_below_which_heat_is_carried_in_100_nm_grains_cm-1": {"50%": 51, "90%": 105}, "percent_of_heat_by_the_lowest_three_branches_in_100_nm_grains": 56, "lattice_thermal_diffusivity_mm2_per_s": 1.3, "isochoric_heat_capacity_MJ_per_m3_K": 1.74, "heat_carriers": {"median_free_path_nm": 28, "median_speed_km_per_s": 2.3, "median_lifetime_ps": 13, "percent_of_heat_capacity_that_carries_half_the_heat": 0.94}, "heat_carriers_along_the_best_direction": {"median_speed_km_per_s": 1.8, "median_lifetime_ps": 9.8, "percent_of_heat_capacity_that_carries_half_the_heat": 1.0}, "heat_carriers_along_the_worst_direction": {"median_speed_km_per_s": 1.8, "median_lifetime_ps": 16, "percent_of_heat_capacity_that_carries_half_the_heat": 0.25}, "frequency_below_which_heat_is_carried_cm-1": {"50%": 45, "90%": 94}, "percent_of_heat_by_frequency_cm-1": {"0 to 20": 9, "20 to 40": 34, "40 to 60": 27, "60 to 80": 13, "80 to 100": 8, "100 to 120": 3, "120 to 140": 2, "over 140": 4}, "percent_of_heat_by_branch": {"1": 22, "2": 26, "3": 15, "4": 11, "5": 5, "6": 3, "7 to 72": 19}, "modes_that_carry_the_most_heat": [{"branch": 4, "at": "q = (1/5, 0, 1/11)", "equivalent_wavevectors": 12, "frequency_cm-1": 46, "speed_km_per_s": 3.8, "lifetime_ps": 16, "percent_of_heat": 6.3}, {"branch": 2, "at": "q = (1/5, 0, 1/11)", "equivalent_wavevectors": 12, "frequency_cm-1": 25, "speed_km_per_s": 2.5, "lifetime_ps": 31, "percent_of_heat": 5.7}, {"branch": 2, "at": "q = (1/5, 0, 0)", "equivalent_wavevectors": 6, "frequency_cm-1": 20, "speed_km_per_s": 2.6, "lifetime_ps": 39, "percent_of_heat": 4.6}, {"branch": 1, "at": "q = (1/5, 0, 0)", "equivalent_wavevectors": 6, "frequency_cm-1": 19, "speed_km_per_s": 2.3, "lifetime_ps": 42, "percent_of_heat": 4.1}, {"branch": 1, "at": "q = (1/5, 0, 1/11)", "equivalent_wavevectors": 12, "frequency_cm-1": 24, "speed_km_per_s": 2.5, "lifetime_ps": 20, "percent_of_heat": 3.6}, {"branch": 3, "at": "q = (0, 0, 1/11)", "equivalent_wavevectors": 2, "frequency_cm-1": 26, "speed_km_per_s": 4.8, "lifetime_ps": 29, "percent_of_heat": 2.7}, {"branch": 3, "at": "q = (1/5, 0, 0)", "equivalent_wavevectors": 6, "frequency_cm-1": 34, "speed_km_per_s": 2.7, "lifetime_ps": 20, "percent_of_heat": 2.6}, {"branch": 2, "at": "q = (0, 0, 1/11)", "equivalent_wavevectors": 2, "frequency_cm-1": 14, "speed_km_per_s": 2.7, "lifetime_ps": 84, "percent_of_heat": 2.4}], "heat_capacity_weighted_anharmonic_linewidth_percent_of_frequency": 2.1, "cubic_forces_at_classical_thermal_displacements_percent_of_harmonic": 17, "four_phonon_percent_of_heat_carrying_phonons_scattering": 6, "tunnelling_percent_of_conductivity": 10}, "structure": {"cell": {"a": 10.209, "c": 5.711}, "sites": [["Ag", "2a", 0, 0, 0], ["Sm", "6c", 0.1243, 0.36, 0.4537], ["Si", "2b", "1/3", "2/3", 0.8632], ["S", "2b", "1/3", "2/3", 0.231], ["S", "6c", 0.093, 0.2697, 0.9703], ["S", "6c", 0.1139, 0.5898, 0.7167]], "relaxed_in": "r²SCAN", "starting_structure": "a calculated one from the Materials Project"}, "ground_state": {"method": "r²SCAN", "program": "our DFT code", "energy_above_hull_meV_per_atom": 0, "magnetic_order_without_4f_moments": "none"}, "notes_on_the_results": {"notes": ["The conductivity would be 7% higher without four-phonon scattering, and unchanged in the relaxation-time approximation.", "Our own correction for the longest sound waves, which phono3py's mesh samples poorly, gives 12% of the conductivity.", "The grains' walls are taken to scatter every phonon. The conductivity in grains includes 0.23 W/(m K) of tunnelling, which was calculated again with the walls' scattering added to the modes' widths. The values by axis within one grain include tunnelling.", "Tunnelling isn't calculated again for the mean values without four-phonon scattering and with one isotope of each element, but is held at 0.22 W/(m K).", "By the fitted force constants, the lowest optical mode at Γ is 35 cm⁻¹, moving the atoms mostly along c, with 84% of its kinetic energy on Ag and 12% on Sm; and the lowest mode of the waves that double the cell, at M, is 31 cm⁻¹, moving the atoms mostly along c, with 91% of its kinetic energy on Ag. Under 40 cm⁻¹ the fit can be off by tens of cm⁻¹, and can hide a weak instability. A mode can be low because its atoms are heavy, so these shares needn't show which atom is held most loosely.", "A separate calculation of its harmonic spectrum, by frozen waves, found no imaginary mode at its own wavevectors."]}, "run_times": {"this_property": ["Drawing of randomly displaced supercells: 2 s on 4 vCPUs (AMD EPYC).", "Our DFT code, r²SCAN single point, 62 runs: from 9 s (72 atoms, 3 k-points) to 68 s (120 atoms, 2×2×2 k-mesh) on 16 vCPUs (AMD EPYC), summing to 28 min.", "Our DFT code, r²SCAN DFPT permittivity and Born charges with their ground state (24 atoms, 45 k-points, 288-point k-mesh for the field's response in a reduced basis): 8.4 min on 16 vCPUs (AMD EPYC).", "phono3py and FourPhonon, phonon Boltzmann transport with three-phonon scattering and randomly sampled four-phonon processes, after a fit of force constants to given forces (24 atoms, 275 three-phonon q-points): 4.1 min on 16 vCPUs (AMD EPYC).", "Together these used 11 vCPU-hours."]}}